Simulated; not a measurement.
{"formula": "Ni14GaSi", "space_group": "P4/mmm", "property": "magnetocrystalline anisotropy and orbital moments", "method": {"name": "r²SCAN with spin–orbit coupling, in the projected form, by second variation, summed by tetrahedra, without the spins' canting", "program": "dft", "known_error": "On 20 ferromagnetic metals in our tests, given their measured structures and orders, it had the measured easy direction for 16 and the anisotropy constant within a factor of two for 10, but another order can reverse its sign. r²SCAN has no unique form for spins that can tilt. On 60 random magnets with small cells, in the DFT code but with smearing, older PAW data and coarser k-meshes, the spin–orbit part in its multicollinear form, which we trust less, differed from the projected form's by a median of 21%, and had the other sign for 6."}, "notes": ["The anisotropy field is 2K/M, the magnetic hardness is √(K/μ₀M²), and the bound on the energy product is for a coercivity as large as that field.", "The anisotropy is for 0 K, and includes the dipolar energy. We haven't tested the orbital moments against measurements.", "An element's sites are numbered as they come in the structure.", "The remaining notes are on the crystal's structure and ground state.", "r²SCAN can give a metal moments that are too large, or that the real one lacks, and can choose the wrong order."], "structure": {"cell": {"a": 4.954, "c": 6.949}, "sites": [["Ni", "1a", 0, 0, 0], ["Ni", "1c", 0.5, 0.5, 0], ["Ni", "2e", 0, 0.5, 0.5], ["Ni", "2f", 0, 0.5, 0], ["Ni", "8r", 0.2528, 0.2528, 0.2483], ["Ga", "1b", 0, 0, 0.5], ["Si", "1d", 0.5, 0.5, 0.5]], "relaxed_in": "r²SCAN", "starting_structure": "a calculated one from the Alexandria database"}, "values": {"anisotropy_constant_MJ_per_m3": 0.19, "anisotropy_energy_meV_per_magnetic_atom": 0.017, "easy_axis": "c", "direction_is_clear_of_the_k_point_error": true, "anisotropy_field_T": 0.87, "magnetic_hardness_parameter": 0.88, "bound_on_the_energy_product_kJ_per_m3": 63, "spin_magnetisation_T": 0.56, "orbital_moments_μB": {"spins along c": {"Ni1": 0.071, "Ni2": 0.071, "Ni3": 0.017, "Ni4": 0.047, "Ni5": 0.039}, "spins along a": {"Ni1": 0.084, "Ni2": 0.081, "Ni3": 0.026, "Ni4": 0.048, "Ni5": 0.034}}}, "ground_state": {"method": "r²SCAN", "program": "dft", "energy_above_hull_meV_per_atom": 31, "magnetic_order": "ferromagnetic"}, "notes_on_the_results": {"notes": ["Spin–orbit coupling is added to the collinear state by second variation. In r²SCAN the spin moments within atomic spheres are Ni1 0.88, Ni2 0.93, Ni3 0.41, Ni4 0.78, Ni5 0.61, Ga −0.03 μB. The magnetic atoms are taken to be those of Ni1, Ni2, Ni4 and Ni5.", "The easy axis is c. Spins at right angles to it, along a, cost 0.0171 meV per magnetic atom more, so K = 0.193 MJ/m³, to within about 0.056 from the k-points and how they are summed.", "In meV per magnetic atom, the energy along a less that along c is made of +0.0087 from spin–orbit coupling in second variation with smearing, +0.0099 from removing the smearing and −0.0015 from the dipolar fields between the atoms (without a sample's shape). Half the change in each element's spin–orbit energy is Ni +0.0094, Ga +0.0001, Si +0.0001. That splits what two elements cause together equally between them, and would add up to the first part if second order were exact. The shares leave out what removing the smearing adds, so they are at best a rough guide to which element causes the anisotropy.", "Orbital moments are means over a site's atoms, projected on orthogonalised (Löwdin) atomic orbitals, in second variation, and positive where parallel to the atom's spin.", "The dipolar part is summed over the spin density of the run without spin–orbit coupling. It leaves out each atom's field on itself, taking an atom to be all the points that lie nearest to it.", "In its projected form, r²SCAN sees the spin density only along the direction that is being tested, so a tilt of the spins away from that direction has no exchange field. Symmetry lets the spins cant when they lie along some of these directions. The projected form leaves out the energy of that canting, which can exceed the whole anisotropy, and reverse its sign.", "By the DFT code's own check, the state without spin–orbit coupling may be unstable. No lower one was sought, and it could have another anisotropy.", "The finest k-mesh has 1,728 points. The directions' energies are summed on it by tetrahedra, which have no smearing but converge more slowly with the k-mesh. The density, the spin and orbital moments and the elements' shares have a Gaussian smearing of 0.1 eV. The PAW data and the cutoff, of 528 eV, are the defaults of the DFT code."]}, "run_times": {"this_property": ["r²SCAN single point (16 atoms, 216 k-points, spin-polarised): 25 s on 8 vCPUs (Intel Xeon).", "NumPy and SciPy, dipolar sum over the spin density: 6 s on 8 vCPUs (Intel Xeon).", "r²SCAN single point with force-theorem magnetic anisotropy, continued from the converged state (16 atoms, 216 k-points, 1,728-point k-mesh for the non-self-consistent bands, spin-polarised): 3.7 min on 8 vCPUs (Intel Xeon).", "Together these used 33 vCPU-minutes."]}}